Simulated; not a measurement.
{"formula": "SrYAgTe3", "space_group": "P2_1/m", "property": "phonon spectrum", "method": {"name": "harmonic phonons by finite displacements in r²SCAN+rVV10", "program": "The DFT code for the forces and phonopy 4.13 for the interpolation, with our own scripts for the force constants and sums", "known_error": "In our tests of r²SCAN on insulators without moments, the highest optical frequency at Γ, without any longitudinal shift, was typically 1.3% from the measured one (91 crystals) and the entropy at 298 K 1.2% (62), with nine in ten within about 6 and 4%, but one soft polar mode was 30% too low."}, "notes": ["The force constants are from frozen waves at 8 distinct wavevectors, on a superlattice that is at least 8 Å across.", "The LO–TO splitting is from Born charges and ε∞ found by perturbation theory with r²SCAN.", "The optical frequencies at Γ are without the shift of the longitudinal modes.", "On a superlattice under 10 Å across the displacements may be off by 5% or more, since it has few of the long waves on which they rest.", "The sums over the modes are given whether or not the crystal survives to each temperature, and leave out anharmonicity and thermal expansion.", "An instability between the calculated wavevectors could be missed, as could a weak one to a uniform strain.", "The Debye temperature is that of a Debye spectrum with the same mean frequency, and can lie far from the usual one, which rests on the sound waves.", "The dispersion's lines are in the reciprocal axes of the conventional cell, and run from Γ up to the wave that doubles the primitive cell. A point with * is interpolated, which is least sure for the lowest branches, and can make a real mode imaginary. At ζ = 0 the longitudinal modes have their shift for that direction. On a superlattice under 10 Å across, a low mode with * can be off by half or more, as one was in our test of HfVGe.", "Wavevectors q are in the reciprocal axes of the conventional cell.", "The values leave out spin–orbit coupling.", "The remaining notes are on the crystal's structure and ground state.", "r²SCAN+rVV10 puts Cu's and Ag's filled d levels too high, so such a compound's gap is typically 0.6 to 1.1 eV too narrow, and can close.", "With spin–orbit coupling a gap in r²SCAN+rVV10 is usually too narrow, so it needn't be nearer the real one than the gap without."], "structure": {"cell": {"a": 8.886, "b": 4.399, "c": 9.932, "beta": 104.15}, "sites": [["Ag", "2e", 0.0811, 0.25, 0.082], ["Sr", "2e", 0.1962, 0.25, 0.7511], ["Y", "2e", 0.6774, 0.25, 0.6661], ["Te", "2e", 0.0928, 0.25, 0.3694], ["Te", "2e", 0.5669, 0.25, 0.3434], ["Te", "2e", 0.7408, 0.25, 0.9816]], "relaxed_in": "r²SCAN+rVV10", "starting_structure": "a calculated one from the Alexandria database"}, "values": {"has_imaginary_modes": false, "highest_frequency_cm-1": 194, "optical_frequencies_at_gamma_cm-1": [36, 42, 44, 49, 51, 62, 64, 71, 82, 84, 89, 91, 99, 101, 105, 105, 106, 109, 112, 113, 118, 119, 123, 123, 125, 133, 134, 137, 138, 149, 158, 172, 180], "highest_longitudinal_frequency_at_gamma_cm-1": 193, "frequencies_at_zone_boundary_cm-1": {"q = (1/2, 0, 1/2)": [15, 33, 36, 44, 50, 58, 58, 58, 61, 66, 75, 81, 82, 85, 87, 88, 89, 96, 98, 106, 112, 115, 115, 116, 120, 125, 125, 129, 134, 135, 136, 149, 153, 158, 179, 194], "q = (0, 0, 1/2)": [23, 28, 29, 30, 44, 46, 49, 52, 60, 62, 68, 78, 83, 87, 92, 100, 101, 102, 106, 108, 109, 111, 117, 120, 120, 123, 123, 125, 130, 137, 138, 139, 164, 170, 175, 182], "q = (1/2, 0, 0)": [24, 32, 32, 34, 47, 58, 60, 61, 64, 66, 72, 75, 82, 82, 82, 88, 94, 96, 99, 110, 111, 116, 118, 119, 120, 125, 126, 129, 134, 134, 136, 142, 159, 163, 176, 191], "q = (0, 1/2, 1/2)": [46, 46, 54, 54, 61, 61, 66, 66, 70, 70, 76, 76, 79, 79, 94, 94, 101, 101, 105, 105, 116, 116, 124, 124, 125, 125, 127, 127, 139, 139, 144, 144, 152, 152, 176, 176], "q = (1/2, 1/2, 1/2)": [46, 46, 54, 54, 65, 65, 65, 65, 69, 69, 80, 80, 86, 86, 93, 93, 97, 97, 105, 105, 118, 118, 125, 125, 126, 126, 130, 130, 136, 136, 143, 143, 153, 153, 169, 169], "q = (1/2, 1/2, 0)": [49, 49, 52, 52, 63, 63, 66, 66, 69, 69, 80, 80, 85, 85, 93, 93, 98, 98, 107, 107, 117, 117, 123, 123, 127, 127, 129, 129, 138, 138, 142, 142, 150, 150, 169, 169], "q = (0, 1/2, 0)": [49, 49, 52, 52, 61, 61, 65, 65, 68, 68, 74, 74, 80, 80, 94, 94, 102, 102, 107, 107, 116, 116, 122, 122, 127, 127, 128, 128, 139, 139, 144, 144, 153, 153, 172, 172]}, "dispersion_cm-1": {"(ζ, 0, 0)": {"ζ = 0": [0, 0, 0, 36, 42, 44, 49, 51, 62, 64, 71, 82, 84, 89, 91, 99, 101, 105, 105, 106, 109, 113, 118, 119, 121, 123, 125, 130, 133, 134, 137, 138, 158, 164, 172, 189], "ζ = 1/4*": [16, 22, 22, 37, 45, 49, 54, 55, 63, 64, 71, 81, 84, 84, 88, 90, 96, 103, 105, 110, 112, 115, 115, 118, 120, 124, 124, 129, 134, 136, 136, 139, 159, 164, 174, 190], "ζ = 1/2": [24, 32, 32, 34, 47, 58, 60, 61, 64, 66, 72, 75, 82, 82, 82, 88, 94, 96, 99, 110, 111, 116, 118, 119, 120, 125, 126, 129, 134, 134, 136, 142, 159, 163, 176, 191]}, "(0, ζ, 0)": {"ζ = 0": [0, 0, 0, 36, 42, 44, 49, 51, 62, 64, 71, 82, 84, 89, 92, 99, 101, 105, 106, 106, 109, 112, 113, 118, 119, 123, 123, 125, 133, 134, 138, 149, 158, 172, 180, 183], "ζ = 1/4*": [32, 35, 46, 51, 57, 60, 61, 65, 68, 72, 74, 77, 85, 87, 88, 92, 93, 98, 108, 111, 112, 117, 117, 119, 120, 123, 125, 127, 131, 137, 145, 154, 157, 157, 166, 182], "ζ = 1/2": [49, 49, 52, 52, 61, 61, 65, 65, 68, 68, 74, 74, 80, 80, 94, 94, 102, 102, 107, 107, 116, 116, 122, 122, 127, 127, 128, 128, 139, 139, 144, 144, 153, 153, 172, 172]}, "(0, 0, ζ)": {"ζ = 0": [0, 0, 0, 36, 42, 44, 49, 51, 62, 64, 71, 84, 86, 89, 91, 99, 101, 105, 105, 109, 111, 113, 114, 119, 121, 123, 124, 125, 134, 136, 137, 138, 158, 168, 172, 189], "ζ = 1/4*": [14, 16, 27, 32, 39, 44, 51, 52, 61, 63, 69, 83, 84, 88, 92, 100, 101, 103, 106, 108, 110, 112, 115, 119, 121, 123, 123, 126, 131, 137, 138, 138, 161, 169, 173, 186], "ζ = 1/2": [23, 28, 29, 30, 44, 46, 49, 52, 60, 62, 68, 78, 83, 87, 92, 100, 101, 102, 106, 108, 109, 111, 117, 120, 120, 123, 123, 125, 130, 137, 138, 139, 164, 170, 175, 182]}}, "density_of_states": {"bin_width_cm-1": 10, "percent_of_modes": [0, 0, 1, 3, 5, 6, 10, 7, 7, 5, 9, 12, 11, 6, 4, 5, 3, 3, 1, 0]}, "mean_frequency_cm-1": 101, "mean_frequency_by_element_cm-1": {"Ag": 81, "Sr": 97, "Y": 130, "Te": 99}, "debye_temperature_of_the_mean_frequency_K": 194, "widest_gap_cm-1": 0, "zero_point_energy_meV_per_atom": 18.8, "vibrational_free_energy_meV_per_atom": {"50 K": 17, "100 K": 10, "200 K": -20, "298 K": -61, "600 K": -233, "1000 K": -521}, "vibrational_entropy_J_per_K_mol_atoms": {"50 K": 8.1, "100 K": 20.1, "200 K": 35.7, "298 K": 45.3, "600 K": 62.6, "1000 K": 75.3}, "isochoric_heat_capacity_J_per_K_mol_atoms": {"50 K": 13.3, "100 K": 20.7, "200 K": 23.7, "298 K": 24.4, "600 K": 24.8, "1000 K": 24.9}, "isochoric_specific_heat_at_298_K_J_per_g_K": 0.219, "mean_on_site_force_constant_N_per_m": {"Ag": 50, "Sr": 53, "Y": 99, "Te": 83}, "rms_displacement_along_one_axis_at_298_K_Å": {"Ag": 0.143, "Sr": 0.118, "Y": 0.103, "Te": 0.107}, "rms_displacement_along_one_axis_at_0_K_Å": {"Ag": 0.049, "Sr": 0.047, "Y": 0.042, "Te": 0.04}, "rms_displacement_by_axis_at_298_K_Å": {"Ag": {"a": 0.161, "b": 0.133, "c": 0.132}, "Sr": {"a": 0.117, "b": 0.101, "c": 0.13}, "Y": {"a": 0.104, "b": 0.095, "c": 0.109}, "Te": {"a": 0.113, "b": 0.101, "c": 0.106}}}, "ground_state": {"method": "r²SCAN+rVV10", "program": "dft", "energy_above_hull_meV_per_atom": 0, "magnetic_order": "none"}, "notes_on_the_results": {"notes": ["The zone's boundary is listed only where a wave doubles the cell. The softest mode there has 57% of its kinetic energy on Te, 26% on Ag and 11% on Y.", "The spectrum has no gap wider than 6 cm⁻¹."]}, "run_times": {"this_property": ["r²SCAN+rVV10 single point, 97 runs: from 21 s (12 atoms, 192 k-points) to 3.8 min (24 atoms, 96 k-points) on 16 vCPUs, summing to 2.7 h.", "r²SCAN DFPT permittivity and Born charges with their ground state (12 atoms, 72 k-points, 216-point k-mesh for the density and further k-points of its own for the field's response): 4.4 min on 16 vCPUs (Intel Xeon).", "phonopy, phonon spectrum and thermal properties from given force constants (12 atoms): 5 s on 4 vCPUs (Intel Xeon).", "phonopy, phonon density of states from given force constants (12 atoms): 2 s on 4 vCPUs (Intel Xeon).", "phonopy, phonon dispersion from given force constants (12 atoms): 1 s on 4 vCPUs (Intel Xeon).", "Together these used 44 vCPU-hours."]}}